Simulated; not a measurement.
{"formula": "YCdCr2O8", "space_group": "I-4m2", "property": "magnetic ground state among collinear orders", "method": {"name": "r²SCAN+U (U = 1 eV on Cr)", "program": "dft", "known_error": "On oxides and halides with a U in our tests, it told rightly whether a magnet has a net moment or is an antiferromagnet in 158 of 184, missed measured ordered moments by 0.3 μB on average, and gave an order to 10 of 11 that really have none. Its competing phases and elements may have used any of our builds. Put on one zero, their energies agreed within 0.13 meV per atom in nine of ten, but about one magnetic run in fifty ended in another state."}, "notes": ["The moments are spins alone, and a site's is that within a sphere whose radius is about 0.4 of its atom's shortest bond.", "A label such as Cr1 counts that element's sites, in the structure's order.", "The polarisation is averaged over about 0.1 eV."], "caution": "Some of these results are doubtful; see the notes after them.", "values": {"magnetic_order": "ferromagnetic", "kind_of_order_is_decided_in_this_method": false, "net_moment_μB_per_formula_unit": 1.0, "magnetisation_T": 0.074, "site_moments_μB": {"Cr1": 0.13, "Cr2": 0.73}, "spin_polarisation_at_fermi_level_percent": 100, "whole_band_gap_of_the_insulating_spin_eV": 2.64, "list_of_orders": [{"order": "parallel spins", "energy_meV_per_magnetic_atom": 0}, {"order": "spins opposed in half of the Cr2–Cr2 pairs at 5.92 Å, all at 6.23 Å and half at 7.11 Å", "energy_meV_per_magnetic_atom": 2.3}, {"order": "spins opposed in half of the Cr2–Cr2 pairs at 5.92 Å, all at 6.23 Å and all at 7.11 Å", "energy_meV_per_magnetic_atom": 3.7}, {"order": "spins opposed in half of the Cr2–Cr2 pairs at 5.92 Å, none at 6.23 Å and all at 7.11 Å", "energy_meV_per_magnetic_atom": 7.3}, {"order": "spins opposed in all of the Cr2–Cr2 pairs at 5.92 Å, none at 6.23 Å and none at 7.11 Å", "energy_meV_per_magnetic_atom": 7.9}]}, "structure": {"cell": {"a": 7.112, "c": 6.234}, "sites": [["Y", "2a", 0, 0, 0], ["Cd", "2c", 0, 0.5, 0.25], ["Cr", "2b", 0, 0, 0.5], ["Cr", "2d", 0, 0.5, 0.75], ["O", "8i", 0.1803, 0, 0.6654], ["O", "8i", 0.3114, 0, 0.0855]], "relaxed_in": "r²SCAN+U (U = 1 eV on Cr)", "starting_structure": "a calculated one from the Alexandria database"}, "ground_state": {"method": "r²SCAN+U", "program": "dft", "energy_above_hull_meV_per_atom": 26}, "notes_on_the_results": {"notes": ["By their coarse meshes of k-points, the list's energies can be several meV off.", "The magnetic order is undecided, since the lowest states are too close to rank with confidence. One of them has opposed spins and no net moment, and the values are for another.", "This is the lowest state found from 13 collinear starts. The list's distances and energies, per magnetic atom, are from rougher runs with fewer k-points, on the structure relaxed from parallel spins. With the two compared states relaxed and with the full k-points, the best other state lies 1.8 meV per magnetic atom higher. The gap depends on the order: in r²SCAN+U and on the same k-points, another state, with opposed spins and no net moment, has a gap of 0.26 eV. The list leaves out the state without moments, which lies at +365. The atoms that count as magnetic here are half of the Cr.", "The Cr ions lie on a symmetry axis and, by a rough count from the net moment, may have their d level partly filled, and no run started from a Jahn–Teller distortion that alternates from ion to ion. So r²SCAN+U could have missed a gap that needs such a distortion, or an order of the orbitals or charges.", "The electrons with a U may settle in several states, and this is the lowest that a search found in this cell.", "It is a half-metal, with its gap in the minority spin.", "The crystal comes out as a metal with its U, which suits insulators: a U favours moments, and an order of charges or orbitals that would open a gap can be missed."]}}